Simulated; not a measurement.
{"formula": "Rb3Bi3ZrS8", "space_group": "R-3m", "property": "effective masses", "method": {"name": "r²SCAN+rVV10 without spin–orbit coupling or phonons, as the bare bands' conductivity masses, averaged over each edge's carriers at 300 K", "program": "The DFT code and BoltzTraP2 26.3.1", "known_error": "Without spin–orbit coupling, masses in compounds of Tl, Pb, Bi, Po or At can be far off, and in our tests on two lead chalcogenides were about four times the measured ones or more."}, "notes": ["A carrier's mass is the harmonic mean over directions.", "The distance to the next band is the least at one k-point, among the states within 0.1 eV of the edge.", "Spin–orbit coupling on its heavy atoms can change the masses markedly.", "Coordinates of k are in the reciprocal axes of the conventional cell.", "The remaining notes are on the crystal's structure and ground state.", "Without spin–orbit coupling, the gap in r²SCAN+rVV10 of a compound of Pb, Bi or Po can be far wider than the real one, as it is in PbTe and Bi₂Te₃.", "With spin–orbit coupling a gap in r²SCAN+rVV10 is usually too narrow, so it needn't be nearer the real one than the gap without."], "values": {"electron_mass_mₑ": 0.43, "electron_masses_by_direction_mₑ": {"in the ab plane": 0.3, "along c": 3.9}, "electron_density_of_states_mass_mₑ": 0.63, "effective_density_of_conduction_states_at_300_K_per_cm3": 1.3e+19, "conduction_bottom_at": "zone-boundary point k = (0, 0, 1.5)", "distance_to_the_next_conduction_band_eV": 0.43, "hole_mass_mₑ": 0.98, "hole_masses_by_direction_mₑ": {"in the ab plane": 0.7, "along c": 4.8}, "hole_density_of_states_mass_mₑ": 3.6, "effective_density_of_valence_states_at_300_K_per_cm3": 1.7e+20, "valence_top_at": "zone-boundary point k = (0.5, 0, 0.5)", "distance_to_the_next_valence_band_eV": 0.0}, "structure": {"cell": {"a": 8.047, "c": 23.349}, "sites": [["Rb", "9d", 0.5, 0, 0.5], ["Bi", "9e", 0.5, 0, 0], ["Zr", "3a", 0, 0, 0], ["S", "6c", 0, 0, 0.2653], ["S", "18h", 0.1547, 0.8453, 0.0628]], "relaxed_in": "r²SCAN+rVV10", "starting_structure": "a calculated one from the Alexandria database"}, "ground_state": {"method": "r²SCAN+rVV10", "program": "dft", "energy_above_hull_meV_per_atom": 4, "magnetic_order": "none"}, "run_times": {"this_property": ["r²SCAN+rVV10 single point with band energies (15 atoms, 25 k-points, bands at 19 k-points): 20 s on 4 vCPUs (Intel Xeon).", "r²SCAN+rVV10 single point with band energies, 5 runs (15 atoms, 25 k-points): from 11 s (bands at 129 k-points) to 28 s (bands at 320 k-points) on 16 vCPUs, summing to 1.7 min.", "BoltzTraP2, band interpolation and Boltzmann transport (15 atoms, 5 bands, 629 irreducible k-points): 11 s on 4 vCPUs (AMD EPYC).", "Together these used 29 vCPU-minutes."]}}